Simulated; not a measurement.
{"formula": "CaAgCuF6", "space_group": "P-1", "property": "altermagnetism and spin splitting", "method": {"name": "r²SCAN+U (U = 3 eV on Cu)", "program": "dft", "known_error": "Its classing of a given order agreed with a second analysis for all 137 antiferromagnets in our tests, so it is as sure as the calculated order and structure."}, "notes": ["The remaining notes are on the crystal's structure and ground state.", "r²SCAN+U can choose the wrong magnetic order, or give one to a crystal that really has none.", "Where Cu is beyond divalent, the gap and the moments can be false: r²SCAN with a U gave both to LaCuO₃, whose films are paramagnetic metals (Wang et al., arXiv:2504.07369, 2025).", "With a U, an order of the d orbitals can distort a crystal far more than it really does."], "caution": "The crystal's structure or ground state is in some doubt; see the notes after the results.", "structure": {"cell": {"a": 5.583, "b": 5.589, "c": 9.088, "alpha": 91.83, "beta": 91.54, "gamma": 118.65}, "sites": [["Ag", "1a", 0, 0, 0], ["Ag", "1b", 0, 0, 0.5], ["Ca", "2i", 0.3255, 0.6776, 0.2493], ["Cu", "2i", 0.3369, 0.66, 0.7501], ["F", "2i", 0.0222, 0.3204, 0.8837], ["F", "2i", 0.0338, 0.6401, 0.6411], ["F", "2i", 0.323, 0.0246, 0.3829], ["F", "2i", 0.3231, 0.3547, 0.6354], ["F", "2i", 0.355, 0.9634, 0.8599], ["F", "2i", 0.3605, 0.3273, 0.1355]], "relaxed_in": "r²SCAN+U (U = 3 eV on Cu)", "starting_structure": "a calculated one from the Alexandria database"}, "values": {"is_altermagnet": false, "largest_spin_moment_within_a_sphere_μB": 0.8, "best_other_order_less_best_altermagnet_meV_per_magnetic_atom": -11}, "ground_state": {"method": "r²SCAN+U", "program": "dft", "energy_above_hull_meV_per_atom": 85, "magnetic_order": "antiferromagnetic"}, "notes_on_the_results": {"notes": ["In the calculated order, spins are opposed in all of the Ag2–Cu pairs at 3.86 Å and in all of the Ag1–Cu pairs at 3.87 Å. An element's sites are numbered as they come in the structure. The real crystal's pattern can be another.", "It isn't an altermagnet, since a translation takes one spin's atoms to the other's, which makes the two spins' bands the same at every k-point. Of the orders that were searched, the best altermagnet lies 11 meV per Ag or Cu atom higher. That compares the best order of each sort on the structure and k-points of the search's rougher runs, and so leaves out what each gains by relaxing.", "The remaining notes are on the crystal's structure and ground state.", "The crystal's structure is within 0.1 Å of space group C2/c.", "The crystal's relaxation began in space group P-31c with 18 atoms in the primitive cell, and didn't keep that symmetry.", "The crystal has moments on Ag, which has no U, and in our tests on such compounds the gap in r²SCAN+U was typically a third of HSE06's."]}}